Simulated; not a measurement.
{"formula": "CrNi14Zn", "space_group": "P4/mmm", "property": "electric field gradients and quadrupole couplings", "method": {"name": "r²SCAN", "program": "our DFT code", "known_error": "In our tests on 74 crystals, none a known magnet or with a U, 83 quadrupole couplings lay typically 10% from the measured ones, but small ones can be far off, and in four salts with nearly degenerate d orbitals Fe's Mössbauer splittings were mostly 1.6 to 3 times too large."}, "notes": ["The gradients are for atoms at rest. Vzz is the tensor's principal value of largest size. A coupling is the size of eQVzz/h, for the isotope's tabulated quadrupole moment Q (Stone, IAEA, INDC(NDS)-0833, 2021). A site's number counts its element's sites in the structure's order.", "The gradient at Ni1, Ni3, Ni4 and Ni5 is less sure than the known error says. In our repeats of gradients over 0.3 × 10²¹ V/m² that passed our other checks, our DFT code's and VASP's sizes differed by over a quarter at 17 of 48 sites of Ni and 12 of 44 of Ir, against 4% of all others.", "The gradients are those of the magnetic state, whose order, uneven filling of the orbitals or slight distortion can give a site a gradient or an asymmetry that the structure's symmetry forbids. Where it makes a site's atoms differ, the largest is given. An NQR line leaves out the hyperfine field of that order, which would split it.", "The remaining notes are on the crystal's structure and ground state.", "r²SCAN puts the magnetic metals Cr, Fe and Co too low in energy beside many of their compounds, so one that has been made can seem unstable, most of all where that element is among its competing phases.", "r²SCAN can give a metal moments that are too large, or that the real one lacks, and can choose the wrong order."], "caution": "Some of these results are doubtful; see the notes after them.", "structure": {"cell": {"a": 4.954, "c": 7.032}, "sites": [["Cr", "1a", 0, 0, 0], ["Ni", "1b", 0, 0, 0.5], ["Ni", "1d", 0.5, 0.5, 0.5], ["Ni", "2e", 0, 0.5, 0.5], ["Ni", "2f", 0, 0.5, 0], ["Ni", "8r", 0.2491, 0.2491, 0.2551], ["Zn", "1c", 0.5, 0.5, 0]], "relaxed_in": "r²SCAN", "starting_structure": "a calculated one from the Alexandria database"}, "values": {"sites": {"Cr": {"Vzz_1e21_V_per_m2": -0.36, "asymmetry": 0.0, "isotope": "53Cr", "quadrupole_coupling_size_MHz": 1.3, "highest_NQR_line_MHz": 0.651}, "Ni1": {"Vzz_1e21_V_per_m2": 3.56, "asymmetry": 0.0, "isotope": "61Ni", "quadrupole_coupling_size_MHz": 13.9, "highest_NQR_line_MHz": 6.97}, "Ni2": {"Vzz_1e21_V_per_m2": null}, "Ni3": {"Vzz_1e21_V_per_m2": -0.9, "asymmetry": 0.12, "isotope": "61Ni", "quadrupole_coupling_size_MHz": 3.54, "highest_NQR_line_MHz": 1.77}, "Ni4": {"Vzz_1e21_V_per_m2": 2.19, "asymmetry": 0.39, "isotope": "61Ni", "quadrupole_coupling_size_MHz": 8.6, "highest_NQR_line_MHz": 4.41}, "Ni5": {"Vzz_1e21_V_per_m2": -0.57, "asymmetry": 0.85, "isotope": "61Ni", "quadrupole_coupling_size_MHz": 2.23, "highest_NQR_line_MHz": 1.24}, "Zn": {"Vzz_1e21_V_per_m2": 0.11, "asymmetry": 0.0, "Vzz_axis": "along c", "isotope": "67Zn", "quadrupole_coupling_size_MHz": 0.33, "highest_NQR_line_MHz": 0.099}}}, "ground_state": {"method": "r²SCAN", "program": "our DFT code", "energy_above_hull_meV_per_atom": 20, "magnetic_order": "ferrimagnetic"}, "notes_on_the_results": {"notes": ["In 10²¹ V/m², Vzz comes out as −0.13 (asymmetry 0.00) at Ni2. That isn't given as a value, since it changes much with the k-points.", "At Zn, a coarser mesh of k-points changes the gradient by 14%.", "At Cr, Ni1, Ni3, Ni4 and Ni5, a coarser mesh of k-points may change the gradient by up to a quarter, or by 0.04 × 10²¹ V/m² where it is small.", "Where the asymmetry is near 1, Vzz's sign and axis say little."]}, "run_times": {"this_property": ["Our DFT code, r²SCAN single point with electric field gradients, 2 runs (16 atoms, spin-polarised): 88 s (1,134 k-points) and 1.8 min (490 k-points) on 16 vCPUs."]}}